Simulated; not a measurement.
{"material": "amorphous Ba₀.₆Zr₀.₄O₁.₄ on GaN", "family": "amorphous insulators on GaN and silicon carbide", "design": {"channel": "GaN", "host": "Ba", "guest": "Zr", "share": 0.4, "nitrogen": 0}, "what": "one periodic stack of amorphous Ba₀.₆Zr₀.₄O₁.₄ and GaN(0001), with two interfaces", "formula": "Ba24Ga120Zr16H18N120O65", "method": "Quenched from the melt with the learned potential PET-MAD, and partly relaxed in r²SCAN with the channel's inner planes held. The barriers use this stack's line-up, HSE06 edges for the channel, and dielectric-dependent PBE0 edges for the vibrating glass. The channel is two mirrored halves, whose backs are capped with hydrogen and face each other across a gap.", "check_against_measurements": {"summary": "Barriers for holes were compared with 18 photoemission values from three groups, mostly of simple oxides on GaN. A change of insulator within one group's values was 0.63 eV off, against 1.03 eV for predicting no change, but among the metal oxides alone it was hardly better than predicting no change. Barriers for electrons failed the same check (1.6 eV off, no better than no change), and oxynitrides, the interface's own dipole and the other properties are unchecked.", "properties": {"barrier for holes": {"bar": "missed, with an error in a change of 0.63 eV, where 0.5 was allowed and predicting no change gives 1.03", "least_change_taken_as_resolved": "0.65 eV"}}, "failed": {"barrier for electrons": "an error in a change of 1.63 eV, against a bar of 0.50 and 1.60 for predicting no change"}}, "known_limit": "Against 12 measured cases on GaN and SiC, ten of this method's conduction edges were within about 0.8 eV, as often high as low. MgO's was about 3 eV too low, and that of an oxide of Al and Ti 1.5 eV too high. So a change in the barrier for electrons between insulators was no better than predicting none.", "caveats": ["By our own rule, a cell is partly crystallised if its cations' strongest Bragg peak is over half a perfect crystal's. Glassy ones have 0.15 to 0.4 of it, and some lie between.", "The hybrid's gaps of these glasses can miss those of real films by about 2 eV either way. Silica's is 9.9 eV against a measured 8.9 (Afanas'ev and Stesmans, 2000), and MgO's barriers on GaN are 2.3 eV for holes and 0.1 for electrons, against a measured 1.2 and 2.8 (Supardan and colleagues, 2019)."], "quench_ps": 13.8, "partly_crystallised": false, "strongest_bragg_peak_of_the_cations": 0.302, "barriers_ev": {"electrons": 1.624, "holes": 0.389}, "r2scan_gap_at_one_k_point_ev": 2.119, "largest_force_left_ev_angstrom": 0.194, "structure_from_learned_potential": {"lattice_angstrom": [[9.567, 5.524, 0.0], [-9.567, 5.524, 0.0], [0.0, 0.0, 49.847]], "sites_fractional": [["Ga", 0.9912, 0.4988, 0.5653], ["Ga", 0.1669, 0.8362, 0.5543], ["Ga", 0.9999, 0.0027, 0.5648], ["Ga", 0.1649, 0.3345, 0.5634], ["Ga", 0.331, 0.6614, 0.5634], ["Ga", 0.3334, 0.1699, 0.5623], ["Ga", 0.496, 0.5011, 0.565], ["Ga", 0.6641, 0.8318, 0.5538], ["Ga", 0.4903, 0.9918, 0.5639], ["Ga", 0.6629, 0.3353, 0.5628], ["Ga", 0.831, 0.6673, 0.5643], ["Ga", 0.8227, 0.1615, 0.5679], ["N", 0.1633, 0.6653, 0.5507], ["N", 0.3324, 0.0038, 0.5483], ["N", 0.1632, 0.1658, 0.5501], ["N", 0.331, 0.498, 0.5493], ["N", 0.4951, 0.8286, 0.5492], ["N", 0.4973, 0.3372, 0.5501], ["N", 0.6651, 0.6644, 0.5497], ["N", 0.8329, 0.001, 0.5507], ["N", 0.6592, 0.1625, 0.5515], ["N", 0.8309, 0.5026, 0.5498], ["N", 0.9971, 0.835, 0.5505], ["N", 0.9922, 0.3308, 0.5525], ["Ga", 0.1657, 0.6634, 0.5104], ["Ga", 0.3357, 0.003, 0.5094], ["Ga", 0.1666, 0.1671, 0.5112], ["Ga", 0.3333, 0.499, 0.5109], ["Ga", 0.4968, 0.8327, 0.5098], ["Ga", 0.5001, 0.3344, 0.5111], ["Ga", 0.6659, 0.6631, 0.5101], ["Ga", 0.8363, 0.0038, 0.5106], ["Ga", 0.6666, 0.1665, 0.512], ["Ga", 0.8334, 0.5001, 0.5111], ["Ga", 0.9969, 0.8336, 0.5103], ["Ga", 0.9987, 0.3328, 0.5124], ["N", 0.0, 0.5, 0.4979], ["N", 0.1667, 0.8333, 0.4979], ["N", 0.0, 0.0, 0.4979], ["N", 0.1667, 0.3333, 0.4979], ["N", 0.3333, 0.6667, 0.4979], ["N", 0.3333, 0.1667, 0.4979], ["N", 0.5, 0.5, 0.4979], ["N", 0.6667, 0.8333, 0.4979], ["N", 0.5, 0.0, 0.4979], ["N", 0.6667, 0.3333, 0.4979], ["N", 0.8333, 0.6667, 0.4979], ["N", 0.8333, 0.1667, 0.4979], ["Ga", 0.0, 0.5, 0.4587], ["Ga", 0.1667, 0.8333, 0.4587], ["Ga", 0.0, 0.0, 0.4587], ["Ga", 0.1667, 0.3333, 0.4587], ["Ga", 0.3333, 0.6667, 0.4587], ["Ga", 0.3333, 0.1667, 0.4587], ["Ga", 0.5, 0.5, 0.4587], ["Ga", 0.6667, 0.8333, 0.4587], ["Ga", 0.5, 0.0, 0.4587], ["Ga", 0.6667, 0.3333, 0.4587], ["Ga", 0.8333, 0.6667, 0.4587], ["Ga", 0.8333, 0.1667, 0.4587], ["N", 0.1667, 0.6667, 0.4458], ["N", 0.3333, 1.0, 0.4458], ["N", 0.1667, 0.1667, 0.4458], ["N", 0.3333, 0.5, 0.4458], ["N", 0.5, 0.8333, 0.4458], ["N", 0.5, 0.3333, 0.4458], ["N", 0.6667, 0.6667, 0.4458], ["N", 0.8333, 1.0, 0.4458], ["N", 0.6667, 0.1667, 0.4458], ["N", 0.8333, 0.5, 0.4458], ["N", 0.0, 0.8333, 0.4458], ["N", 1.0, 0.3333, 0.4458], ["Ga", 0.1667, 0.6667, 0.4066], ["Ga", 0.3333, 1.0, 0.4066], ["Ga", 0.1667, 0.1667, 0.4066], ["Ga", 0.3333, 0.5, 0.4066], ["Ga", 0.5, 0.8333, 0.4066], ["Ga", 0.5, 0.3333, 0.4066], ["Ga", 0.6667, 0.6667, 0.4066], ["Ga", 0.8333, 1.0, 0.4066], ["Ga", 0.6667, 0.1667, 0.4066], ["Ga", 0.8333, 0.5, 0.4066], ["Ga", 0.0, 0.8333, 0.4066], ["Ga", 1.0, 0.3333, 0.4066], ["N", 0.0, 0.5, 0.3937], ["N", 0.1667, 0.8333, 0.3937], ["N", 0.0, 0.0, 0.3937], ["N", 0.1667, 0.3333, 0.3937], ["N", 0.3333, 0.6667, 0.3937], ["N", 0.3333, 0.1667, 0.3937], ["N", 0.5, 0.5, 0.3937], ["N", 0.6667, 0.8333, 0.3937], ["N", 0.5, 0.0, 0.3937], ["N", 0.6667, 0.3333, 0.3937], ["N", 0.8333, 0.6667, 0.3937], ["N", 0.8333, 0.1667, 0.3937], ["Ga", 0.0, 0.5, 0.3545], ["Ga", 0.1667, 0.8333, 0.3545], ["Ga", 0.0, 0.0, 0.3545], ["Ga", 0.1667, 0.3333, 0.3545], ["Ga", 0.3333, 0.6667, 0.3545], ["Ga", 0.3333, 0.1667, 0.3545], ["Ga", 0.5, 0.5, 0.3545], ["Ga", 0.6667, 0.8333, 0.3545], ["Ga", 0.5, 0.0, 0.3545], ["Ga", 0.6667, 0.3333, 0.3545], ["Ga", 0.8333, 0.6667, 0.3545], ["Ga", 0.8333, 0.1667, 0.3545], ["N", 0.1667, 0.6667, 0.3416], ["N", 0.3333, 1.0, 0.3416], ["N", 0.1667, 0.1667, 0.3416], ["N", 0.3333, 0.5, 0.3416], ["N", 0.5, 0.8333, 0.3416], ["N", 0.5, 0.3333, 0.3416], ["N", 0.6667, 0.6667, 0.3416], ["N", 0.8333, 1.0, 0.3416], ["N", 0.6667, 0.1667, 0.3416], ["N", 0.8333, 0.5, 0.3416], ["N", 0.0, 0.8333, 0.3416], ["N", 1.0, 0.3333, 0.3416], ["H", 0.3333, 1.0, 0.3212], ["H", 0.1667, 0.1667, 0.3212], ["H", 0.3333, 0.5, 0.3212], ["H", 0.5, 0.8333, 0.3212], ["H", 0.6667, 0.6667, 0.3212], ["H", 0.6667, 0.1667, 0.3212], ["H", 0.8333, 0.5, 0.3212], ["H", 0.0, 0.8333, 0.3212], ["H", 1.0, 0.3333, 0.3212], ["Ga", 0.0062, 0.5025, 0.0069], ["Ga", 0.1644, 0.8367, 0.9966], ["Ga", 0.0046, 0.0017, 0.0], ["Ga", 0.1874, 0.337, 0.0044], ["Ga", 0.3424, 0.6697, 0.0006], ["Ga", 0.3287, 0.1811, 0.005], ["Ga", 0.4845, 0.4816, 0.0042], ["Ga", 0.6682, 0.8349, 0.9974], ["Ga", 0.4981, 0.9969, 0.9958], ["Ga", 0.6628, 0.3327, 0.9966], ["Ga", 0.836, 0.6702, 0.9976], ["Ga", 0.8348, 0.1696, 0.9958], ["N", 0.1726, 0.6732, 0.0121], ["N", 0.3315, 0.0064, 0.0101], ["N", 0.1589, 0.1634, 0.017], ["N", 0.3367, 0.5089, 0.0165], ["N", 0.5043, 0.8385, 0.0125], ["N", 0.5064, 0.3307, 0.0158], ["N", 0.6606, 0.6582, 0.0107], ["N", 0.8358, 0.003, 0.0111], ["N", 0.6663, 0.167, 0.0101], ["N", 0.8353, 0.4995, 0.0111], ["N", 0.9999, 0.8318, 0.0127], ["N", 0.0102, 0.335, 0.0113], ["Ga", 0.1697, 0.6701, 0.0523], ["Ga", 0.3338, 0.9998, 0.0509], ["Ga", 0.1649, 0.1649, 0.0547], ["Ga", 0.334, 0.502, 0.0544], ["Ga", 0.502, 0.8352, 0.0514], ["Ga", 0.5019, 0.3331, 0.0539], ["Ga", 0.6668, 0.6671, 0.0511], ["Ga", 0.8337, 0.0006, 0.0508], ["Ga", 0.6659, 0.1662, 0.0501], ["Ga", 0.8307, 0.4999, 0.0518], ["Ga", 0.0005, 0.8332, 0.0516], ["Ga", 0.9999, 0.3306, 0.0523], ["N", 0.0, 0.5, 0.0649], ["N", 0.1667, 0.8333, 0.0649], ["N", 0.0, 0.0, 0.0649], ["N", 0.1667, 0.3333, 0.0649], ["N", 0.3333, 0.6667, 0.0649], ["N", 0.3333, 0.1667, 0.0649], ["N", 0.5, 0.5, 0.0649], ["N", 0.6667, 0.8333, 0.0649], ["N", 0.5, 0.0, 0.0649], ["N", 0.6667, 0.3333, 0.0649], ["N", 0.8333, 0.6667, 0.0649], ["N", 0.8333, 0.1667, 0.0649], ["Ga", 0.0, 0.5, 0.1042], ["Ga", 0.1667, 0.8333, 0.1042], ["Ga", 0.0, 0.0, 0.1042], ["Ga", 0.1667, 0.3333, 0.1042], ["Ga", 0.3333, 0.6667, 0.1042], ["Ga", 0.3333, 0.1667, 0.1042], ["Ga", 0.5, 0.5, 0.1042], ["Ga", 0.6667, 0.8333, 0.1042], ["Ga", 0.5, 0.0, 0.1042], ["Ga", 0.6667, 0.3333, 0.1042], ["Ga", 0.8333, 0.6667, 0.1042], ["Ga", 0.8333, 0.1667, 0.1042], ["N", 0.1667, 0.6667, 0.117], ["N", 0.3333, 1.0, 0.117], ["N", 0.1667, 0.1667, 0.117], ["N", 0.3333, 0.5, 0.117], ["N", 0.5, 0.8333, 0.117], ["N", 0.5, 0.3333, 0.117], ["N", 0.6667, 0.6667, 0.117], ["N", 0.8333, 1.0, 0.117], ["N", 0.6667, 0.1667, 0.117], ["N", 0.8333, 0.5, 0.117], ["N", 0.0, 0.8333, 0.117], ["N", 1.0, 0.3333, 0.117], ["Ga", 0.1667, 0.6667, 0.1563], ["Ga", 0.3333, 1.0, 0.1563], ["Ga", 0.1667, 0.1667, 0.1563], ["Ga", 0.3333, 0.5, 0.1563], ["Ga", 0.5, 0.8333, 0.1563], ["Ga", 0.5, 0.3333, 0.1563], ["Ga", 0.6667, 0.6667, 0.1563], ["Ga", 0.8333, 1.0, 0.1563], ["Ga", 0.6667, 0.1667, 0.1563], ["Ga", 0.8333, 0.5, 0.1563], ["Ga", 0.0, 0.8333, 0.1563], ["Ga", 1.0, 0.3333, 0.1563], ["N", 0.0, 0.5, 0.1691], ["N", 0.1667, 0.8333, 0.1691], ["N", 0.0, 0.0, 0.1691], ["N", 0.1667, 0.3333, 0.1691], ["N", 0.3333, 0.6667, 0.1691], ["N", 0.3333, 0.1667, 0.1691], ["N", 0.5, 0.5, 0.1691], ["N", 0.6667, 0.8333, 0.1691], ["N", 0.5, 0.0, 0.1691], ["N", 0.6667, 0.3333, 0.1691], ["N", 0.8333, 0.6667, 0.1691], ["N", 0.8333, 0.1667, 0.1691], ["Ga", 0.0, 0.5, 0.2084], ["Ga", 0.1667, 0.8333, 0.2084], ["Ga", 0.0, 0.0, 0.2084], ["Ga", 0.1667, 0.3333, 0.2084], ["Ga", 0.3333, 0.6667, 0.2084], ["Ga", 0.3333, 0.1667, 0.2084], ["Ga", 0.5, 0.5, 0.2084], ["Ga", 0.6667, 0.8333, 0.2084], ["Ga", 0.5, 0.0, 0.2084], ["Ga", 0.6667, 0.3333, 0.2084], ["Ga", 0.8333, 0.6667, 0.2084], ["Ga", 0.8333, 0.1667, 0.2084], ["N", 0.1667, 0.6667, 0.2213], ["N", 0.3333, 1.0, 0.2213], ["N", 0.1667, 0.1667, 0.2213], ["N", 0.3333, 0.5, 0.2213], ["N", 0.5, 0.8333, 0.2213], ["N", 0.5, 0.3333, 0.2213], ["N", 0.6667, 0.6667, 0.2213], ["N", 0.8333, 1.0, 0.2213], ["N", 0.6667, 0.1667, 0.2213], ["N", 0.8333, 0.5, 0.2213], ["N", 0.0, 0.8333, 0.2213], ["N", 1.0, 0.3333, 0.2213], ["H", 0.3333, 1.0, 0.2417], ["H", 0.1667, 0.1667, 0.2417], ["H", 0.3333, 0.5, 0.2417], ["H", 0.5, 0.8333, 0.2417], ["H", 0.6667, 0.6667, 0.2417], ["H", 0.6667, 0.1667, 0.2417], ["H", 0.8333, 0.5, 0.2417], ["H", 0.0, 0.8333, 0.2417], ["H", 1.0, 0.3333, 0.2417], ["O", 0.3364, 0.1603, 0.5991], ["Ba", 0.3269, 0.5306, 0.8864], ["Ba", 0.8017, 0.4581, 0.8146], ["O", 0.8108, 0.3515, 0.8868], ["Zr", 0.9688, 0.3527, 0.8671], ["O", 0.796, 0.1248, 0.6036], ["O", 0.3903, 0.5664, 0.8319], ["O", 0.1805, 0.9665, 0.9117], ["O", 0.6087, 0.6169, 0.8931], ["Zr", 0.0051, 0.8744, 0.9365], ["O", 0.5387, 0.6716, 0.712], ["O", 0.4071, 0.791, 0.9074], ["O", 0.3017, 0.6249, 0.5989], ["O", 0.2465, 0.2644, 0.8025], ["Zr", 0.1541, 0.1095, 0.8869], ["Ba", 0.2872, 0.0565, 0.8187], ["O", 0.164, 0.4082, 0.7595], ["Ba", 0.194, 0.7517, 0.6213], ["O", 0.1311, 0.7869, 0.7417], ["O", 0.1023, 0.7408, 0.8072], ["O", 0.6646, 0.3589, 0.5988], ["Ba", 0.922, 0.0535, 0.8258], ["O", 0.926, 0.3036, 0.8295], ["Ba", 0.1469, 0.1749, 0.7573], ["Zr", 0.3481, 0.5248, 0.7398], ["O", 0.2536, 0.5648, 0.71], ["O", 0.6766, 0.8314, 0.9614], ["O", 0.7072, 0.2685, 0.7757], ["O", 0.9459, 0.6039, 0.6555], ["Ba", 0.6122, 0.3955, 0.7461], ["O", 0.3499, 0.6968, 0.7627], ["Zr", 0.7999, 0.7632, 0.877], ["O", 0.4799, 0.5883, 0.6596], ["O", 0.8142, 0.6364, 0.8522], ["O", 0.3537, 0.349, 0.7292], ["Zr", 0.4228, 0.442, 0.8079], ["Ba", 0.6764, 0.8047, 0.7619], ["O", 0.3726, 0.8589, 0.7036], ["O", 0.0654, 0.2502, 0.8811], ["O", 0.8767, 0.3393, 0.6994], ["O", 0.0823, 0.0328, 0.9663], ["Ba", 0.8752, 0.4819, 0.9338], ["Ba", 0.0945, 0.272, 0.9397], ["O", 0.1369, 0.5627, 0.9254], ["Ba", 0.5891, 0.5918, 0.9437], ["O", 0.977, 0.9294, 0.7794], ["Ba", 0.7255, 0.8688, 0.6242], ["Ba", 0.6872, 0.993, 0.9272], ["O", 0.9746, 0.5181, 0.6019], ["O", 0.1239, 0.5433, 0.8601], ["O", 0.8277, 0.6828, 0.6009], ["Zr", 0.019, 0.7749, 0.7751], ["Zr", 0.798, 0.517, 0.6231], ["O", 0.2087, 0.042, 0.652], ["Ba", 0.0202, 0.4953, 0.7345], ["Ba", 0.1687, 0.5379, 0.8066], ["O", 0.4645, 0.9608, 0.9596], ["Ba", 0.0998, 0.7583, 0.8718], ["O", 0.5876, 0.2659, 0.6962], ["Ba", 0.0415, 0.8177, 0.6836], ["Ba", 0.6473, 0.0656, 0.6998], ["O", 0.856, 0.6949, 0.9613], ["Ba", 0.5367, 0.1335, 0.6274], ["Zr", 0.3425, 0.5074, 0.6251], ["O", 0.026, 0.9459, 0.8611], ["O", 0.9516, 0.9971, 0.9166], ["Zr", 0.1827, 0.1439, 0.6213], ["O", 0.4991, 0.5373, 0.6009], ["O", 0.184, 0.3297, 0.5998], ["O", 0.6615, 0.4998, 0.6554], ["O", 0.6305, 0.36, 0.9618], ["O", 0.5754, 0.9652, 0.7472], ["Ba", 0.3804, 0.2934, 0.6812], ["O", 0.4267, 0.9313, 0.5972], ["O", 0.4977, 0.5399, 0.7724], ["Zr", 0.3984, 0.7051, 0.6806], ["O", 0.5047, 0.0466, 0.821], ["O", 0.3186, 0.1646, 0.8642], ["O", 0.2972, 0.2798, 0.9126], ["O", 0.8543, 0.2055, 0.9601], ["Zr", 0.5902, 0.0711, 0.7844], ["Zr", 0.2923, 0.7442, 0.94], ["O", 0.0056, 0.0089, 0.602], ["O", 0.33, 0.3342, 0.9789], ["O", 0.5523, 0.8774, 0.6624], ["O", 0.7428, 0.8971, 0.8619], ["O", 0.3855, 0.0167, 0.7688], ["O", 0.8468, 0.599, 0.7704], ["O", 0.16, 0.8137, 0.9594], ["O", 0.2569, 0.6077, 0.6511], ["O", 0.8149, 0.8231, 0.6707], ["O", 0.3491, 0.638, 0.9647], ["Ba", 0.5721, 0.3703, 0.8732], ["O", 0.2328, 0.3143, 0.6462], ["Zr", 0.6631, 0.6465, 0.6823], ["Zr", 0.7713, 0.4179, 0.6812], ["Ba", 0.9869, 0.336, 0.6343], ["O", 0.7653, 0.3284, 0.6459], ["O", 0.9097, 0.7191, 0.9073], ["Zr", 0.3518, 0.8559, 0.7436], ["Ba", 0.3749, 0.1421, 0.9436], ["Ba", 0.5263, 0.8487, 0.8415], ["O", 0.5459, 0.3819, 0.8226], ["O", 0.7704, 0.5776, 0.706], ["O", 0.6856, 0.9622, 0.7989]]}, "structure_after_r2scan": {"lattice_angstrom": [[9.567, 5.524, 0.0], [-9.567, 5.524, 0.0], [0.0, 0.0, 49.847]], "sites_fractional": [["Ga", 0.9933, 0.4982, 0.5656], ["Ga", 0.1804, 0.8418, 0.5578], ["Ga", 0.0048, 0.0038, 0.5649], ["Ga", 0.1673, 0.335, 0.5647], ["Ga", 0.3328, 0.6626, 0.5646], ["Ga", 0.3362, 0.1718, 0.5622], ["Ga", 0.4996, 0.5028, 0.5645], ["Ga", 0.6673, 0.833, 0.5542], ["Ga", 0.4868, 0.9908, 0.562], ["Ga", 0.6642, 0.335, 0.5626], ["Ga", 0.8362, 0.6683, 0.5643], ["Ga", 0.8232, 0.1589, 0.5676], ["N", 0.1659, 0.6656, 0.5512], ["N", 0.3347, 0.0096, 0.5468], ["N", 0.1663, 0.1685, 0.5503], ["N", 0.3325, 0.4991, 0.5498], ["N", 0.4977, 0.8284, 0.5493], ["N", 0.5001, 0.3389, 0.5498], ["N", 0.6698, 0.6665, 0.5496], ["N", 0.8368, 0.001, 0.5505], ["N", 0.6597, 0.1614, 0.5513], ["N", 0.8332, 0.5022, 0.5499], ["N", 0.0055, 0.8362, 0.5514], ["N", 0.9939, 0.3299, 0.5528], ["Ga", 0.1658, 0.6644, 0.5112], ["Ga", 0.3342, 0.0026, 0.509], ["Ga", 0.1671, 0.1677, 0.5114], ["Ga", 0.333, 0.499, 0.5114], ["Ga", 0.4972, 0.8323, 0.5099], ["Ga", 0.5, 0.3342, 0.5111], ["Ga", 0.6666, 0.6634, 0.5102], ["Ga", 0.8369, 0.0038, 0.5107], ["Ga", 0.6666, 0.1665, 0.5119], ["Ga", 0.8338, 0.5002, 0.5113], ["Ga", 0.9994, 0.8339, 0.5113], ["Ga", 0.9993, 0.3328, 0.5127], ["N", 0.0, 0.5, 0.4979], ["N", 0.1667, 0.8333, 0.4979], ["N", 0.0, 0.0, 0.4979], ["N", 0.1667, 0.3333, 0.4979], ["N", 0.3333, 0.6667, 0.4979], ["N", 0.3333, 0.1667, 0.4979], ["N", 0.5, 0.5, 0.4979], ["N", 0.6667, 0.8333, 0.4979], ["N", 0.5, 0.0, 0.4979], ["N", 0.6667, 0.3333, 0.4979], ["N", 0.8333, 0.6667, 0.4979], ["N", 0.8333, 0.1667, 0.4979], ["Ga", 0.0, 0.5, 0.4587], ["Ga", 0.1667, 0.8333, 0.4587], ["Ga", 0.0, 0.0, 0.4587], ["Ga", 0.1667, 0.3333, 0.4587], ["Ga", 0.3333, 0.6667, 0.4587], ["Ga", 0.3333, 0.1667, 0.4587], ["Ga", 0.5, 0.5, 0.4587], ["Ga", 0.6667, 0.8333, 0.4587], ["Ga", 0.5, 0.0, 0.4587], ["Ga", 0.6667, 0.3333, 0.4587], ["Ga", 0.8333, 0.6667, 0.4587], ["Ga", 0.8333, 0.1667, 0.4587], ["N", 0.1667, 0.6667, 0.4458], ["N", 0.3333, 1.0, 0.4458], ["N", 0.1667, 0.1667, 0.4458], ["N", 0.3333, 0.5, 0.4458], ["N", 0.5, 0.8333, 0.4458], ["N", 0.5, 0.3333, 0.4458], ["N", 0.6667, 0.6667, 0.4458], ["N", 0.8333, 1.0, 0.4458], ["N", 0.6667, 0.1667, 0.4458], ["N", 0.8333, 0.5, 0.4458], ["N", 0.0, 0.8333, 0.4458], ["N", 1.0, 0.3333, 0.4458], ["Ga", 0.1667, 0.6667, 0.4066], ["Ga", 0.3333, 1.0, 0.4066], ["Ga", 0.1667, 0.1667, 0.4066], ["Ga", 0.3333, 0.5, 0.4066], ["Ga", 0.5, 0.8333, 0.4066], ["Ga", 0.5, 0.3333, 0.4066], ["Ga", 0.6667, 0.6667, 0.4066], ["Ga", 0.8333, 1.0, 0.4066], ["Ga", 0.6667, 0.1667, 0.4066], ["Ga", 0.8333, 0.5, 0.4066], ["Ga", 0.0, 0.8333, 0.4066], ["Ga", 1.0, 0.3333, 0.4066], ["N", 0.0, 0.5, 0.3937], ["N", 0.1667, 0.8333, 0.3937], ["N", 0.0, 0.0, 0.3937], ["N", 0.1667, 0.3333, 0.3937], ["N", 0.3333, 0.6667, 0.3937], ["N", 0.3333, 0.1667, 0.3937], ["N", 0.5, 0.5, 0.3937], ["N", 0.6667, 0.8333, 0.3937], ["N", 0.5, 0.0, 0.3937], ["N", 0.6667, 0.3333, 0.3937], ["N", 0.8333, 0.6667, 0.3937], ["N", 0.8333, 0.1667, 0.3937], ["Ga", 0.0, 0.5, 0.3545], ["Ga", 0.1667, 0.8333, 0.3545], ["Ga", 0.0, 0.0, 0.3545], ["Ga", 0.1667, 0.3333, 0.3545], ["Ga", 0.3333, 0.6667, 0.3545], ["Ga", 0.3333, 0.1667, 0.3545], ["Ga", 0.5, 0.5, 0.3545], ["Ga", 0.6667, 0.8333, 0.3545], ["Ga", 0.5, 0.0, 0.3545], ["Ga", 0.6667, 0.3333, 0.3545], ["Ga", 0.8333, 0.6667, 0.3545], ["Ga", 0.8333, 0.1667, 0.3545], ["N", 0.1667, 0.6667, 0.3416], ["N", 0.3333, 1.0, 0.3416], ["N", 0.1667, 0.1667, 0.3416], ["N", 0.3333, 0.5, 0.3416], ["N", 0.5, 0.8333, 0.3416], ["N", 0.5, 0.3333, 0.3416], ["N", 0.6667, 0.6667, 0.3416], ["N", 0.8333, 1.0, 0.3416], ["N", 0.6667, 0.1667, 0.3416], ["N", 0.8333, 0.5, 0.3416], ["N", 0.0, 0.8333, 0.3416], ["N", 1.0, 0.3333, 0.3416], ["H", 0.3333, 1.0, 0.3212], ["H", 0.1667, 0.1667, 0.3212], ["H", 0.3333, 0.5, 0.3212], ["H", 0.5, 0.8333, 0.3212], ["H", 0.6667, 0.6667, 0.3212], ["H", 0.6667, 0.1667, 0.3212], ["H", 0.8333, 0.5, 0.3212], ["H", 0.0, 0.8333, 0.3212], ["H", 1.0, 0.3333, 0.3212], ["Ga", 0.0067, 0.502, 0.0066], ["Ga", 0.1652, 0.8351, 0.996], ["Ga", 0.0028, 0.0008, 0.9987], ["Ga", 0.1867, 0.3356, 0.0041], ["Ga", 0.3431, 0.6684, 0.0011], ["Ga", 0.3296, 0.1801, 0.0045], ["Ga", 0.4851, 0.4813, 0.0035], ["Ga", 0.6671, 0.8339, 0.998], ["Ga", 0.4987, 0.9961, 0.996], ["Ga", 0.6654, 0.3334, 0.9964], ["Ga", 0.8372, 0.6702, 0.9972], ["Ga", 0.8378, 0.1695, 0.9954], ["N", 0.1733, 0.6727, 0.0121], ["N", 0.3318, 0.0054, 0.01], ["N", 0.1591, 0.1615, 0.0164], ["N", 0.337, 0.5062, 0.0166], ["N", 0.5038, 0.8377, 0.0131], ["N", 0.5069, 0.3302, 0.0155], ["N", 0.6617, 0.6575, 0.0108], ["N", 0.8359, 0.0024, 0.0113], ["N", 0.6684, 0.1669, 0.01], ["N", 0.8364, 0.5001, 0.0113], ["N", 0.0015, 0.8325, 0.0121], ["N", 0.0108, 0.3348, 0.0116], ["Ga", 0.1696, 0.6701, 0.0521], ["Ga", 0.3336, 0.9997, 0.0506], ["Ga", 0.1646, 0.1645, 0.0541], ["Ga", 0.3341, 0.5016, 0.0543], ["Ga", 0.5019, 0.8353, 0.0516], ["Ga", 0.502, 0.3331, 0.0535], ["Ga", 0.6667, 0.6666, 0.0509], ["Ga", 0.834, 0.0007, 0.0506], ["Ga", 0.6663, 0.1661, 0.0499], ["Ga", 0.8308, 0.5, 0.0516], ["Ga", 0.0007, 0.8336, 0.051], ["Ga", 0.0, 0.3306, 0.0521], ["N", 0.0, 0.5, 0.0649], ["N", 0.1667, 0.8333, 0.0649], ["N", 0.0, 0.0, 0.0649], ["N", 0.1667, 0.3333, 0.0649], ["N", 0.3333, 0.6667, 0.0649], ["N", 0.3333, 0.1667, 0.0649], ["N", 0.5, 0.5, 0.0649], ["N", 0.6667, 0.8333, 0.0649], ["N", 0.5, 0.0, 0.0649], ["N", 0.6667, 0.3333, 0.0649], ["N", 0.8333, 0.6667, 0.0649], ["N", 0.8333, 0.1667, 0.0649], ["Ga", 0.0, 0.5, 0.1042], ["Ga", 0.1667, 0.8333, 0.1042], ["Ga", 0.0, 0.0, 0.1042], ["Ga", 0.1667, 0.3333, 0.1042], ["Ga", 0.3333, 0.6667, 0.1042], ["Ga", 0.3333, 0.1667, 0.1042], ["Ga", 0.5, 0.5, 0.1042], ["Ga", 0.6667, 0.8333, 0.1042], ["Ga", 0.5, 0.0, 0.1042], ["Ga", 0.6667, 0.3333, 0.1042], ["Ga", 0.8333, 0.6667, 0.1042], ["Ga", 0.8333, 0.1667, 0.1042], ["N", 0.1667, 0.6667, 0.117], ["N", 0.3333, 1.0, 0.117], ["N", 0.1667, 0.1667, 0.117], ["N", 0.3333, 0.5, 0.117], ["N", 0.5, 0.8333, 0.117], ["N", 0.5, 0.3333, 0.117], ["N", 0.6667, 0.6667, 0.117], ["N", 0.8333, 1.0, 0.117], ["N", 0.6667, 0.1667, 0.117], ["N", 0.8333, 0.5, 0.117], ["N", 0.0, 0.8333, 0.117], ["N", 1.0, 0.3333, 0.117], ["Ga", 0.1667, 0.6667, 0.1563], ["Ga", 0.3333, 1.0, 0.1563], ["Ga", 0.1667, 0.1667, 0.1563], ["Ga", 0.3333, 0.5, 0.1563], ["Ga", 0.5, 0.8333, 0.1563], ["Ga", 0.5, 0.3333, 0.1563], ["Ga", 0.6667, 0.6667, 0.1563], ["Ga", 0.8333, 1.0, 0.1563], ["Ga", 0.6667, 0.1667, 0.1563], ["Ga", 0.8333, 0.5, 0.1563], ["Ga", 0.0, 0.8333, 0.1563], ["Ga", 1.0, 0.3333, 0.1563], ["N", 0.0, 0.5, 0.1691], ["N", 0.1667, 0.8333, 0.1691], ["N", 0.0, 0.0, 0.1691], ["N", 0.1667, 0.3333, 0.1691], ["N", 0.3333, 0.6667, 0.1691], ["N", 0.3333, 0.1667, 0.1691], ["N", 0.5, 0.5, 0.1691], ["N", 0.6667, 0.8333, 0.1691], ["N", 0.5, 0.0, 0.1691], ["N", 0.6667, 0.3333, 0.1691], ["N", 0.8333, 0.6667, 0.1691], ["N", 0.8333, 0.1667, 0.1691], ["Ga", 0.0, 0.5, 0.2084], ["Ga", 0.1667, 0.8333, 0.2084], ["Ga", 0.0, 0.0, 0.2084], ["Ga", 0.1667, 0.3333, 0.2084], ["Ga", 0.3333, 0.6667, 0.2084], ["Ga", 0.3333, 0.1667, 0.2084], ["Ga", 0.5, 0.5, 0.2084], ["Ga", 0.6667, 0.8333, 0.2084], ["Ga", 0.5, 0.0, 0.2084], ["Ga", 0.6667, 0.3333, 0.2084], ["Ga", 0.8333, 0.6667, 0.2084], ["Ga", 0.8333, 0.1667, 0.2084], ["N", 0.1667, 0.6667, 0.2213], ["N", 0.3333, 1.0, 0.2213], ["N", 0.1667, 0.1667, 0.2213], ["N", 0.3333, 0.5, 0.2213], ["N", 0.5, 0.8333, 0.2213], ["N", 0.5, 0.3333, 0.2213], ["N", 0.6667, 0.6667, 0.2213], ["N", 0.8333, 1.0, 0.2213], ["N", 0.6667, 0.1667, 0.2213], ["N", 0.8333, 0.5, 0.2213], ["N", 0.0, 0.8333, 0.2213], ["N", 1.0, 0.3333, 0.2213], ["H", 0.3333, 1.0, 0.2417], ["H", 0.1667, 0.1667, 0.2417], ["H", 0.3333, 0.5, 0.2417], ["H", 0.5, 0.8333, 0.2417], ["H", 0.6667, 0.6667, 0.2417], ["H", 0.6667, 0.1667, 0.2417], ["H", 0.8333, 0.5, 0.2417], ["H", 0.0, 0.8333, 0.2417], ["H", 1.0, 0.3333, 0.2417], ["O", 0.3409, 0.1593, 0.5988], ["Ba", 0.3523, 0.5504, 0.8855], ["Ba", 0.8148, 0.433, 0.8128], ["O", 0.8349, 0.3568, 0.8848], ["Zr", 0.9949, 0.3579, 0.8664], ["O", 0.7814, 0.1096, 0.6026], ["O", 0.4141, 0.5683, 0.8303], ["O", 0.1817, 0.0002, 0.9125], ["O", 0.6267, 0.6315, 0.893], ["Zr", 0.0018, 0.8669, 0.935], ["O", 0.5522, 0.6736, 0.7094], ["O", 0.4182, 0.7947, 0.9091], ["O", 0.3095, 0.6251, 0.6001], ["O", 0.2721, 0.2657, 0.7998], ["Zr", 0.205, 0.1426, 0.8837], ["Ba", 0.3331, 0.0745, 0.8178], ["O", 0.1841, 0.414, 0.7575], ["Ba", 0.1924, 0.7434, 0.6235], ["O", 0.1557, 0.7784, 0.7415], ["O", 0.1392, 0.7604, 0.8078], ["O", 0.6656, 0.3493, 0.5986], ["Ba", 0.9519, 0.0579, 0.8234], ["O", 0.9565, 0.3055, 0.8288], ["Ba", 0.1657, 0.1796, 0.7553], ["Zr", 0.3695, 0.534, 0.7392], ["O", 0.2877, 0.6197, 0.7143], ["O", 0.6694, 0.8281, 0.9623], ["O", 0.7434, 0.2666, 0.7696], ["O", 0.9509, 0.5994, 0.6548], ["Ba", 0.6331, 0.3988, 0.746], ["O", 0.3906, 0.7028, 0.7646], ["Zr", 0.8133, 0.7791, 0.8794], ["O", 0.5192, 0.6285, 0.6554], ["O", 0.836, 0.6506, 0.8536], ["O", 0.3679, 0.3565, 0.7255], ["Zr", 0.4453, 0.4452, 0.8058], ["Ba", 0.7047, 0.8039, 0.7597], ["O", 0.4006, 0.8843, 0.7007], ["O", 0.094, 0.261, 0.8823], ["O", 0.9133, 0.3519, 0.6943], ["O", 0.0642, 0.0297, 0.964], ["Ba", 0.8899, 0.4867, 0.933], ["Ba", 0.1187, 0.2926, 0.9386], ["O", 0.1501, 0.5554, 0.9258], ["Ba", 0.595, 0.5947, 0.9433], ["O", 0.9969, 0.925, 0.7743], ["Ba", 0.7409, 0.8585, 0.6245], ["Ba", 0.6897, 0.9927, 0.9282], ["O", 0.9764, 0.5118, 0.6022], ["O", 0.1448, 0.5492, 0.8584], ["O", 0.8301, 0.6761, 0.601], ["Zr", 0.0496, 0.7769, 0.7748], ["Zr", 0.7965, 0.5056, 0.6226], ["O", 0.203, 0.0365, 0.6525], ["Ba", 0.0269, 0.4902, 0.7354], ["Ba", 0.1955, 0.549, 0.8063], ["O", 0.4647, 0.9594, 0.9601], ["Ba", 0.0996, 0.759, 0.8657], ["O", 0.6179, 0.2769, 0.6993], ["Ba", 0.0523, 0.8137, 0.6854], ["Ba", 0.6747, 0.0775, 0.6986], ["O", 0.858, 0.6923, 0.9608], ["Ba", 0.5604, 0.1079, 0.625], ["Zr", 0.3614, 0.5143, 0.626], ["O", 0.0784, 0.9858, 0.8581], ["O", 0.8807, 0.9174, 0.914], ["Zr", 0.1929, 0.1479, 0.6216], ["O", 0.5096, 0.5381, 0.6003], ["O", 0.185, 0.3289, 0.6012], ["O", 0.6656, 0.4913, 0.656], ["O", 0.6385, 0.3612, 0.9615], ["O", 0.6027, 0.9572, 0.7432], ["Ba", 0.3949, 0.2618, 0.6811], ["O", 0.3857, 0.9149, 0.5924], ["O", 0.5175, 0.537, 0.7697], ["Zr", 0.4249, 0.7258, 0.6798], ["O", 0.5525, 0.0686, 0.8168], ["O", 0.3719, 0.1914, 0.8632], ["O", 0.336, 0.3112, 0.9113], ["O", 0.8683, 0.2093, 0.96], ["Zr", 0.62, 0.0696, 0.7795], ["Zr", 0.2979, 0.7417, 0.9406], ["O", 0.0129, 0.0142, 0.6019], ["O", 0.3308, 0.3326, 0.978], ["O", 0.5643, 0.8992, 0.659], ["O", 0.7669, 0.9022, 0.8579], ["O", 0.4141, 0.0093, 0.7654], ["O", 0.8864, 0.592, 0.7706], ["O", 0.1607, 0.8079, 0.9589], ["O", 0.272, 0.6081, 0.6534], ["O", 0.8292, 0.8244, 0.6715], ["O", 0.352, 0.6347, 0.9656], ["Ba", 0.617, 0.4051, 0.8722], ["O", 0.268, 0.3247, 0.6467], ["Zr", 0.6763, 0.6451, 0.6817], ["Zr", 0.7923, 0.4244, 0.6807], ["Ba", 0.0024, 0.3453, 0.6384], ["O", 0.7692, 0.3224, 0.6456], ["O", 0.9413, 0.714, 0.9065], ["Zr", 0.3748, 0.8441, 0.7407], ["Ba", 0.39, 0.153, 0.9429], ["Ba", 0.5542, 0.8587, 0.8371], ["O", 0.5686, 0.3814, 0.8185], ["O", 0.794, 0.5851, 0.7055], ["O", 0.7138, 0.9632, 0.7951]]}, "definitions": "The barrier for holes is the channel's valence edge less the insulator's, and that for electrons is the insulator's conduction edge less the channel's. By our own rule, the glass's valence edge passes over one filled level for every 20 anions, which in oxides usually puts it 0.2 to 0.7 eV under the highest, and with nitrogen can put it further. Its conduction edge passes over up to as many empty levels that are spread over fewer than ten atoms.", "run_times": ["r²SCAN and HSE06 on the channel's crystal (4 atoms): 11 s on 16 vCPUs (Intel Xeon).", "melt, quench and vibrations of the glass with PET-MAD, 6 runs (96 atoms): 1,481 to 2,166 s each on 4 vCPUs (AMD EPYC).", "r²SCAN relaxation of the glass in the DFT code, 6 runs (96 atoms): 141 to 1,249 s each on 16 vCPUs (AMD EPYC, Intel Xeon).", "levels of the glass in the DFT code, once with HSE06 and twice with dielectric-dependent PBE0, 6 runs (96 atoms): 298 to 543 s each on 16 vCPUs (AMD EPYC, Intel Xeon).", "melt and quench of the insulator on the channel with PET-MAD, 10 runs (273 atoms): 632 to 1,555 s each on 16 vCPUs (AMD EPYC, Intel Xeon).", "r²SCAN relaxation of the stack in the DFT code, 10 runs (363 atoms): 518 to 1,378 s each on 16 vCPUs (AMD EPYC, Intel Xeon)."]}